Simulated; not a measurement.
{"formula": "Ra(H2PO2)2", "space_group": "Ccce", "property": "refractive index and optical absorption", "method": {"name": "r²SCAN+rVV10 by independent particles, moved to HSE06's gap, without excitons, local fields, phonons or spin–orbit coupling", "program": "dft", "known_error": "In our tests on 54 crystals with direct gaps over 1.2 eV, it missed the refractive index measured below the gap by 3% on average, while Abbe numbers were about a quarter too high, and absorption near the edge was often only half the measured."}, "notes": ["Local fields would lower the index and the absorption most for light polarised perpendicular to its layers. In our tests on four layered semiconductors, that index less the one within the layers was 0.2 to 0.6 too high, so a large birefringence may be half the real one, and a small one many times too small or of the wrong sign.", "The onsets share the error of HSE06's gap. In our tests on 19 crystals other than halides to which it gave over 6 eV, HSE06 missed the measured gap, mostly an edge of absorption, by 0.65 eV on average, and was usually too narrow.", "Coordinates of k are in the reciprocal axes of the conventional cell.", "The remaining notes are on the crystal's structure and ground state.", "Nearly all the compounds of Ra from which the hull is built are copies of like elements' compounds, so a missing competing phase is likelier than usual.", "The gap in r²SCAN+rVV10 is typically 20 to 30% too narrow, by our tests."], "structure": {"origin_choice": 2, "cell": {"a": 6.426, "b": 14.903, "c": 6.264}, "sites": [["Ra", "4a", 0, 0.25, 0.25], ["H", "16i", 0.1171, 0.0388, 0.6213], ["P", "8f", 0, 0.5978, 0.25], ["O", "16i", 0.147, 0.1503, 0.8919]], "relaxed_in": "r²SCAN+rVV10", "starting_structure": "a guess, made by putting other elements into another crystal's structure, with its cell estimated from like compounds, by learned potentials and a fit to DFT's volumes"}, "values": {"refractive_index_at_long_wavelengths": 1.64, "electronic_permittivity": 2.7, "refractive_index_at_589_nm": 1.66, "refractive_index_at_589_nm_by_polarisation": {"along a": 1.67, "along b": 1.65, "along c": 1.66}, "birefringence_at_long_wavelengths": 0.014, "birefringence_at_589_nm": 0.014, "abbe_number": 58, "onset_of_direct_absorption_at_1_per_μm_eV": 7.12, "onset_above_band_gap_eV": 0.9, "onset_of_direct_absorption_at_10_per_μm_eV": 7.43, "direct_absorption_at_589_nm_per_μm": 0, "efficiency_of_an_ideal_solar_cell_0.5_μm_thick_by_direct_absorption_percent": 0.0}, "ground_state": {"method": "r²SCAN+rVV10", "program": "dft", "energy_above_hull_meV_per_atom": 59, "magnetic_order": "none"}, "notes_on_the_results": {"notes": ["Every transition is moved up by 1.10 eV, which makes the least direct gap 6.45 eV, as in HSE06. The band gap in HSE06 is 6.22 eV, and without phonons nothing is absorbed between the two.", "The transition across r²SCAN+rVV10's least direct gap, at the zone-boundary point k = (0, 1, 0), is forbidden or nearly so: its Kane energy 2|p|²/m is under 0.01 eV. The first transition at that point whose mean Kane energy is 1 eV or more lies 0.71 eV higher.", "Direct absorption that is under 1 per μm, but can still matter in a thick piece, begins at the least direct gap of 6.45 eV.", "The polarisations' onsets lie close together: their spread, from where one reaches 1 per μm to where all do, is 0.05 eV.", "Up to 13 eV, the mean ε₂, smoothed by 0.1 eV, has peaks of 2.6 at 9.3 eV and 3.6 at 11.5 eV."]}, "run_times": {"this_property": ["HSE06 single point with band energies (22 atoms, 3×3×3 k-mesh, bands at 5 k-points): 21 s on 16 vCPUs (Intel Xeon).", "r²SCAN+rVV10 single point with independent-particle optics, 2 runs (22 atoms, 75 k-points): 59 s (1 k-point for the optics, 52 empty bands) and 9.1 min (75 empty bands, k·p interpolation between the k-points) on 4 vCPUs (Intel Xeon).", "Together these used 46 vCPU-minutes."]}}